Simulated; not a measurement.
{"formula": "Sr2Ir5B4", "space_group": "Fmmm", "property": "surface energy and work function", "of": {"face": "(0 1 0)", "termination": "half a plane of Sr2Ir, with 2 B at 1.64 Å beneath it as cut"}, "method": {"name": "r²SCAN on a slab", "program": "dft", "known_error": "In our r²SCAN tests, work functions were 0.2 eV too low on average and up to 0.7 (37 faces of 16 crystals), and five elements' mean surface energies within 21% of measurement; compounds' are untested."}, "notes": ["The surface stress is rough: in our test on one face of a metal, it went from 0.8 to 1.9 N/m with the mesh and the thickness.", "The cut leaves half of one plane on each side, and a face that ends in a whole plane can have very different values.", "The slab is bare and stoichiometric. A learned potential (PET-OMat) chose its cut and starting positions, from which r²SCAN relaxed it. A reconstruction may have been missed, and no other thickness was tried.", "The values leave out spin–orbit coupling."], "values": {"surface_energy_J_per_m2": 1.55, "work_function_eV": 2.6, "tensile_surface_stress_averaged_over_directions_N_per_m": 0.6, "outer_atoms_move_out_from_slab_middle_A": {"Sr": -0.12, "Ir": -0.17}}, "structure": {"cell": {"a": 5.563, "b": 10.104, "c": 11.3}, "sites": [["Sr", "8i", 0, 0, 0.3577], ["Ir", "4a", 0, 0, 0], ["Ir", "8e", 0.25, 0.25, 0], ["Ir", "8f", 0.25, 0.25, 0.25], ["B", "16m", 0, 0.1622, 0.1296]], "relaxed_in": "r²SCAN", "starting_structure": "a calculated one, made by putting other elements into a structure from the Materials Project or the Crystallography Open Database and relaxing it with the learned potential PET-OMat", "slab": {"atoms": 66, "thickness_A": 15.2, "surface_cell": {"a": 6.3, "b": 10.08, "gamma": 82.1}}}, "ground_state": {"method": "r²SCAN", "program": "dft", "energy_above_hull_meV_per_atom": 13, "magnetic_order": "none"}, "notes_on_the_results": {"notes": ["The cut breaks 31.8 Sr–Ir (3.13 to 3.30 Å), 19.1 Sr–B (3.05 to 3.23 Å), 6.4 Ir–B (2.20 Å), 6.4 Ir–Ir (2.88 Å) and 6.4 Sr–Sr (3.22 to 3.70 Å) bonds per nm², besides 6.4 Sr–B (3.42 Å) contacts, for the two new faces together."]}, "run_times": {"this_property": ["The learned potential PET-OMat, first guess at the structure, which DFT may not use (11 atoms): 8 s on 4 vCPUs (Intel Xeon).", "The learned potential PET-OMat, screening and relaxations of candidate slabs, 3 runs (at most 112 atoms): from 68 s (1 face) to 7.4 min (13 faces) on 16 vCPUs (AMD EPYC), summing to 10 min.", "r²SCAN relaxation in a fixed cell, 5 runs (cell with vacuum): from 30 s (22 atoms, 49 k-points, 5 steps) to 3.3 min (66 atoms, 24 k-points, 7 steps) on 16 vCPUs (Intel Xeon), summing to 9.3 min.", "r²SCAN single point, 10 runs: from 22 s (11 atoms, 1,200 k-points) to 4.0 min (66 atoms, 54 k-points, cell with vacuum) on 16 vCPUs (Intel Xeon), summing to 17 min.", "Together these used 9.8 vCPU-hours.", "These runs were for 5 cuts of its faces together."]}}